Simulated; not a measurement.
{"formula": "MgSnAs2", "space_group": "I-42d", "property": "point defect", "of": {"defect": "interstitial H"}, "method": {"name": "r²SCAN+rVV10 supercell at one k-point, searched from several starting structures in PBEsol, corrected for its size, and set against HSE06's band edges", "program": "VASP 6.6.1, with our DFT code for the band edges and the permittivity, and pydefect 0.10.1 for the correction", "known_error": "Hydrogen's levels were 0.07 eV from measured ones on average in eight semiconductors; formation energies were 0.5 eV off for Schottky and Frenkel pairs, nearly all in halides, and a like calculation of neutral oxygen vacancies was 0.8 eV off."}, "notes": ["Charges from +1 to −1 were calculated, in a supercell of 48 atoms whose images lie 11.3 Å apart. There, at one mean-value k-point, away from Γ, VASP relaxed ten defect structures with PBEsol, and then, with r²SCAN+rVV10, the best at each charge that the defect held. A relaxation stops, often at its first step in the second functional, once it is predicted to gain under 4 meV more in the first or 8 meV in the second, and that gain is counted. One that runs out of steps may have up to 50 meV left. The size correction (after Kumagai and Oba) uses a static permittivity of 11.7 to 12.5 by axis.", "H₂ is taken as no richer than at 1000 K and 1 bar, and all else is at 0 K.", "Only its likeliest places were calculated, so a lower one may have been missed. Only the nearest neighbours are listed, so longer bonds may be left out."], "caution": "The crystal's structure or ground state is in some doubt; see the notes after the results.", "structure": {"cell": {"a": 6.072, "c": 11.871}, "sites": [["Mg", "4a", 0, 0, 0], ["Sn", "4b", 0, 0, 0.5], ["As", "8d", 0.2499, 0.25, 0.125]], "relaxed_in": "r²SCAN+rVV10", "starting_structure": "a calculated one from the Materials Project"}, "values": {"host_band_gap_eV": 1.3, "stable_charges": [1, -1], "transition_levels": [{"charges": "+1/-1", "above_valence_band_eV": 1.04, "below_conduction_band_eV": 0.26}], "formation_energy_with_fermi_level_at_valence_band_top_eV": {"+1": 0.79, "-1": 2.87}, "formation_energy_with_fermi_level_in_mid_gap_eV": 1.44, "growth_for_these_energies": {"favours_the_defect": "most", "chemical_potentials_from_elements_at_0_K_eV": {"H": -0.71}, "in_equilibrium_with": ["H₂ gas at 1000 K and 1 bar"]}}, "ground_state": {"method": "r²SCAN+rVV10", "program": "our DFT code", "energy_above_hull_meV_per_atom": 0, "magnetic_order": "none"}, "notes_on_the_results": {"notes": ["Aligned by the mean electrostatic potential, HSE06's valence-band top lies 0.18 eV below r²SCAN+rVV10's, and its conduction-band bottom 0.12 eV above r²SCAN+rVV10's, whose gap is 1.00 eV with the supercell's settings. These values leave out spin–orbit coupling, which narrows the ground state's gap by 0.07 eV. Unless it is said below, a deep level stays put while those edges move, so its depth changes by that edge's shift.", "The level (+1/−1) takes more than one electron at once (negative U), and there the charge 0 lies 0.24 eV higher by a hydrogen-like estimate.", "At a charge of +1, it has 1 As at 1.55 Å. At a charge of −1, it has 2 Mg at 2.03 Å and 1 Sn at 2.35 Å.", "The remaining notes are on the crystal's structure and ground state.", "At its size, the gap in r²SCAN+rVV10 is typically 20 to 40% too narrow, by our tests, and can be under half the real one."]}, "run_times": {"this_property": ["Our DFT code, r²SCAN single point, 2 runs (8 atoms): 5 s (75 k-points) and 12 s (200 k-points) on 4 vCPUs.", "Our DFT code, r²SCAN single point with band energies, 3 runs (8 atoms): from 8 s (5×5×5 k-mesh, bands at 4 k-points) to 23 s (75 k-points, bands at 49 k-points) on 4 vCPUs, summing to 48 s.", "Our DFT code, HSE06 single point with band energies (8 atoms, 75 k-points, bands at 2 k-points): 52 s on 16 vCPUs (AMD EPYC).", "Our DFT code, r²SCAN DFPT Γ-point phonons, permittivity and Born charges with their ground state (8 atoms, 5×5×5 k-mesh, 9×9×9 k-mesh for the density and further k-points of its own for the field's response): 73 s on 16 vCPUs (AMD EPYC).", "pydefect, finite-size charge corrections, 17 runs: 2 to 3 s each on 4 vCPUs (AMD EPYC), summing to 41 s.", "Its runs, timed or not, include those on the perfect crystal, and any on an element, but not those behind its hull of competing phases."]}}